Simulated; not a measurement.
{"formula": "V3Si", "space_group": "Pm-3n", "property": "a calculation that gave no result", "of": {"calculation": "a slab", "settings": {"faces": 3, "most_electrons": 2100, "hybrid_electrons": 1200, "states": true, "thickness": 12, "hybrid": false}, "face": "(1 1 0)", "cut": "2 of 3"}, "method": {"name": "a slab, for the crystal as relaxed in r²SCAN", "program": "dft"}, "caution": "The crystal's structure or ground state is in some doubt; see the notes after the results.", "structure": {"cell": {"a": 4.677}, "sites": [["V", "6c", 0.25, 0, 0.5], ["Si", "2a", 0, 0, 0]], "relaxed_in": "r²SCAN", "starting_structure": "a measured one from the Crystallography Open Database"}, "ground_state": {"method": "r²SCAN", "program": "dft", "energy_above_hull_meV_per_atom": 0, "magnetic_order": "ferromagnetic", "kind_of_order_is_decided_in_this_method": false}, "notes_on_the_results": {"notes": ["The slab of (1 1 0) gave no values. A run needed more time or memory than it was given.", "The remaining notes are on the crystal's structure and ground state.", "The magnetic order is undecided, since the lowest states are too close to rank with confidence. DFT often gives a metal weak moments that the real one lacks, so this one's may not be real."]}, "run_times": {"this_calculation": ["The learned potential PET-OMat, first guess at the structure, which DFT may not use (8 atoms): 6 s on 4 vCPUs (AMD EPYC).", "The learned potential PET-OMat, screening and relaxations of candidate slabs, 3 runs (at most 96 atoms): from 41 s (1 face) to 80 s (8 faces) on 16 vCPUs (Intel Xeon), summing to 2.8 min.", "r²SCAN relaxation in a fixed cell, 4 runs (spin-polarised, cell with vacuum): from 5.4 min (24 atoms, 64 k-points, 5 steps) to 22 min (64 atoms, 24 k-points, 5 steps) on 16 vCPUs (AMD EPYC), summing to 55 min.", "r²SCAN relaxation in a fixed cell, 2 runs (spin-polarised, cell with vacuum): 29 min (48 atoms, 36 k-points, 5 steps) and 3.3 h (64 atoms, 24 k-points, 7 steps) on 32 vCPUs (AMD EPYC).", "r²SCAN single point, 9 runs (spin-polarised): from 44 s (16 atoms, 1,134 k-points) to 31 min (64 atoms, 60 k-points, cell with vacuum) on 16 vCPUs, summing to 1.8 h.", "r²SCAN single point, 3 runs (8 atoms, spin-polarised): from 83 s (2,016 k-points) to 3.2 min (1,944 k-points) on 4 vCPUs (AMD EPYC), summing to 7.5 min.", "r²SCAN relaxation in a fixed cell, with its SCF unconverged, 3 runs (spin-polarised, cell with vacuum): from 24 min (64 atoms, 24 k-points) to 47 min (48 atoms, 36 k-points, 3 steps) on 16 vCPUs (AMD EPYC), summing to 1.8 h.", "r²SCAN relaxation in a fixed cell, unfinished (64 atoms, 24 k-points, spin-polarised, cell with vacuum): 5.0 h on 32 vCPUs (AMD EPYC).", "Together these used 356 vCPU-hours."]}}